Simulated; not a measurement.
{"formula": "CuSbSe2", "space_group": "Cm", "property": "relaxed structure and formation energy", "method": {"name": "r²SCAN+rVV10", "program": "dft", "known_error": "On layered crystals in our tests, it missed measured formation enthalpies by 0.08 eV per atom and volumes by 1.9% on average. Its competing phases and elements may have used any of our builds. Put on one zero, their energies agreed within 0.13 meV per atom in nine of ten, but about one magnetic run in fifty ended in another state."}, "notes": ["The values with spin–orbit coupling rest on a further run, with no atom moved. All the others leave it out.", "The hull is built from a list of measured and predicted phases of these elements, in the same method. Most of those were relaxed by a learned potential and then loosely by DFT, which in a few left the potential's cell as it was.", "In our tests the cohesive energies of 22 transition metals missed by 0.4 eV per atom on average, and a compound carries its elements' errors in proportion.", "The states at the Fermi level are averaged over about 0.1 eV.", "A label such as Se1 counts that element's sites, in the structure's order.", "The formation energy is relative to fcc Cu, rhombohedral Sb and trigonal Se.", "r²SCAN+rVV10 puts Cu's and Ag's filled d levels too high, so such a compound's gap is typically 0.6 to 1.1 eV too narrow, and can close."], "structure": {"cell": {"a": 11.366, "b": 3.888, "c": 4.77, "beta": 92.75}, "sites": [["Cu", "2a", 0, 0, 0], ["Sb", "2a", 0.3499, 0, 0.6521], ["Se", "2a", 0.5712, 0, 0.7744], ["Se", "2a", 0.8318, 0, 0.2611]], "relaxed_in": "r²SCAN+rVV10", "before_relaxation": {"source": "a calculated one from the Alexandria database", "space_group": "Cm", "cell": {"a": 12.084, "b": 3.898, "c": 4.867, "beta": 93.09}, "sites": [["Cu", "2a", 0, 0, 0], ["Sb", "2a", 0.362, 0, 0.6578], ["Se", "2a", 0.5729, 0, 0.7842], ["Se", "2a", 0.8414, 0, 0.2623]]}}, "values": {"formation_energy_eV_per_atom": -0.131, "energy_above_hull_meV_per_atom": 115, "cohesive_energy_eV_per_atom": 3.21, "band_gap_eV": 0.0, "states_at_fermi_level_per_eV_per_atom": 0.1, "unenhanced_sommerfeld_coefficient_mJ_per_K2_per_mol_of_atoms": 0.24, "density_g_per_cm3": 5.41, "volume_Å3_per_atom": 26.32, "magnetic_order": "none", "formation_energy_with_spin_orbit_eV_per_atom": -0.127, "band_gap_with_spin_orbit_eV": 0.0, "states_at_fermi_level_with_spin_orbit_per_eV_per_atom": 0.1, "dimensions_of_bonding": 2, "is_polar": true, "nearest_neighbours_Å": {"Cu–Se": 2.33, "Sb–Se": 2.56}, "neighbours": {"Cu": "3 Se (1 at 2.33 and 2 at 2.38 Å) and 2 Sb at 3.03 Å [CuSe₃, with angles of 109 and 123°]", "Sb": "3 Se (1 at 2.56 and 2 at 2.69 Å) and 2 Cu at 3.03 Å [SbSe₃, with angles of 92 and 102°]", "Se1": "2 Cu at 2.38 Å and 1 Sb at 2.56 Å", "Se2": "1 Cu at 2.33 Å and 2 Sb at 2.69 Å"}, "shortest_distances_of_other_pairs_Å": {"Cu–Cu": 3.89, "Sb–Sb": 3.89}, "lowest_mixture_of_other_formulas": [{"formula": "Sb2Se3", "space_group": "Pnma", "share_of_atoms": 0.625, "formation_energy_eV_per_atom": -0.289, "structure_is_from": "the Materials Project"}, {"formula": "Cu3Se2", "space_group": "P-42_1m", "share_of_atoms": 0.312, "formation_energy_eV_per_atom": -0.182, "structure_is_from": "the Materials Project"}, {"formula": "Cu", "share_of_atoms": 0.062}], "energy_above_that_mixture_meV_per_atom": 107}, "measured": ["Measured on CuSbSe2 (Pnma): band gap 1.09 eV.", "Measured on CuSbSe2 (Pnma): band gap 1.09 eV (approximate value).", "Measured on CuSbSe2 (Pnma): formation enthalpy -98.49 kJ/mol (powder, 298 K, EMF).", "Measured on CuSbSe2 (Pnma): formation enthalpy -98.5 kJ/mol (298 K, EMF)."], "notes_on_the_results": {"notes": ["DFT reaches this structure both by itself and after a learned potential has taken the relaxation's first steps. No distortion of lower symmetry was looked for, except any that an order of spins or orbitals brings, so the crystal may be unstable against one.", "Through its 3 Se, Cu shares corners with 2 Cu (Cu–Se–Cu 109°) and 4 Sb. Through its 3 Se, Sb shares corners with 4 Cu and 2 Sb (Sb–Se–Sb 92°).", "The strongest bonds, judged by their lengths, form layers, and the shortest contact between those is Se–Se at 3.67 Å.", "The crystal lies 115 meV per atom above another structure of this formula, one from the Materials Project in space group Pnma. That structure has a formation energy of −0.246 eV per atom and 23.5 Å³ per atom, and is listed with 16 atoms in its primitive cell. On its own mesh of k-points, that structure's gap is 0.7 eV in r²SCAN+rVV10 (a full calculation, which looks between those k-points, may find it up to 1 eV narrower, or closed). The Materials Project or the COD lists a sample in that space group.", "No lower state came from starting with parallel spins.", "It has no gap, as the valence and conduction bands overlap, by at least 0.27 eV.", "With spin–orbit coupling it has no gap, as the valence and conduction bands overlap by at least 0.32 eV. Without it there is none, as they overlap by at least 0.27 eV. The two overlaps come from different k-points, so a change in them needn't all be the coupling's."]}, "run_times": {"relaxation_and_ground_state": ["The learned potential PET-MAD, first guess at the structure, which DFT may not use (4 atoms): 11 s on 4 vCPUs (Intel Xeon).", "r²SCAN+rVV10 single point, 5 runs (4 atoms): from 8 s (288 k-points, light settings) to 14 s (288 k-points, spin-polarised, light settings) on 4 vCPUs (Intel Xeon), summing to 56 s.", "r²SCAN+rVV10 relaxation, 3 runs (4 atoms): from 17 s (384 k-points, 7 steps) to 32 s (360 k-points, 10 steps) on 16 vCPUs, summing to 72 s.", "r²SCAN+rVV10 relaxation, 2 runs (4 atoms, 144 k-points, 7 steps): 19 to 20 s each on 4 vCPUs (Intel Xeon).", "r²SCAN+rVV10 single point with band energies, 2 runs (4 atoms, 420 k-points): 15 s (bands at 514 k-points) and 27 s (bands at 1,933 k-points) on 16 vCPUs.", "r²SCAN+rVV10 single point with band energies (4 atoms, 420 k-points, bands at 24 k-points): 17 s on 4 vCPUs (Intel Xeon).", "r²SCAN+rVV10 single point with density of states (4 atoms, 1,500 k-points): 12 s on 16 vCPUs (AMD EPYC).", "r²SCAN+rVV10+SOC single point with density of states (4 atoms, 1,500 k-points): 39 s on 16 vCPUs (AMD EPYC).", "r²SCAN+rVV10+SOC single point with band energies (4 atoms, 1,500 k-points, bands at 13 k-points): 32 s on 16 vCPUs (AMD EPYC).", "Together these used 61 vCPU-minutes."]}}